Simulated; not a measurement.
{"formula": "SrZn2Ti2O7", "space_group": "Imm2", "property": "dielectric response", "method": {"name": "r²SCAN perturbation theory, at 0 K", "program": "dft", "known_error": "In our tests against measurements, in r²SCAN, electronic permittivities under 5, in transition metals' compounds, were typically 10% off (4 crystals), and static ones under 20 were 4% off (85, mostly measured at room temperature)."}, "notes": ["The indices and the reflectance, at normal incidence, hold well below the gap and above the vibrations, and the polarisability is by Clausius and Mossotti's relation. A single permittivity is a mean over directions, and the single index and the reflectance follow from the mean electronic permittivity. The principal indices are listed lowest first, and the birefringence is their spread.", "Tensors have x along a and y in the plane of a and b, and a Born tensor is that of the atom at its site's listed position, with a row for each direction of the field. An element's sites are numbered in the structure's order.", "The listed frequencies are harmonic, at Γ and transverse, with each degenerate set given once. Stability away from Γ wasn't calculated.", "The static permittivity is for a cell that keeps its shape, so it leaves out any part from a piezoelectric strain.", "The remaining notes are on the crystal's structure and ground state.", "The gap in r²SCAN is typically 20 to 30% too narrow, by our tests."], "caution": "Some of these results are doubtful; see the notes after them.", "structure": {"cell": {"a": 3.667, "b": 16.133, "c": 4.933}, "sites": [["Sr", "2a", 0, 0, 0], ["Zn", "4d", 0, 0.2736, 0.4591], ["Ti", "4d", 0, 0.3876, 0.9656], ["O", "2b", 0, 0.5, 0.8488], ["O", "4d", 0, 0.1179, 0.3637], ["O", "4d", 0, 0.2668, 0.8646], ["O", "4d", 0, 0.3928, 0.3286]], "relaxed_in": "r²SCAN", "starting_structure": "a calculated one from the Alexandria database"}, "values": {"static_permittivity": 18.6, "electronic_permittivity": 4.49, "ionic_permittivity": 14.1, "refractive_index": 2.12, "principal_refractive_indices": [2.02, 2.105, 2.229], "birefringence": 0.209, "reflectance_below_the_gap": 0.129, "electronic_polarisability_Å3_per_formula_unit": 18.7, "static_permittivity_tensor": [[23.2, 0, 0], [0, 21.9, 0], [0, 0, 10.7]], "electronic_permittivity_tensor": [[4.97, 0, 0], [0, 4.43, 0], [0, 0, 4.08]], "born_charges_e": [{"site": "Sr", "mean": 2.54, "tensor": [[2.42, 0, 0], [0, 2.37, 0], [0, 0, 2.82]]}, {"site": "Zn", "mean": 2.27, "tensor": [[2.26, 0, 0], [0, 2.3, 0.22], [0, -0.33, 2.24]]}, {"site": "Ti", "mean": 5.04, "tensor": [[6.47, 0, 0], [0, 5.04, -0.59], [0, 0.18, 3.63]]}, {"site": "O1", "mean": -2.73, "tensor": [[-1.9, 0, 0], [0, -4.68, 0], [0, 0, -1.62]]}, {"site": "O2", "mean": -2.86, "tensor": [[-5.44, 0, 0], [0, -1.8, -0.14], [0, -0.05, -1.32]]}, {"site": "O3", "mean": -2.29, "tensor": [[-2.27, 0, 0], [0, -2.6, -0.39], [0, -0.42, -1.99]]}, {"site": "O4", "mean": -2.07, "tensor": [[-1.27, 0, 0], [0, -1.78, 0.28], [0, -0.02, -3.16]]}], "infrared_active_frequencies_cm-1": [112, 118, 129, 142, 162, 169, 173, 174, 207, 247, 296, 308, 318, 321, 324, 361, 367, 399, 433, 462, 477, 483, 511, 571, 580, 679, 712, 746], "permittivity_that_each_adds": [0.01, 0.33, 0.24, 0.07, 0.05, 0.15, 3.01, 0.9, 0.0, 0.14, 0.14, 0.02, 4.28, 1.56, 0.13, 0.27, 0.29, 0.26, 0.06, 0.71, 0.26, 0.0, 0.27, 0.02, 0.45, 0.05, 0.32, 0.11], "other_optical_frequencies_cm-1": [126, 161, 298, 456, 581], "highest_polar_longitudinal_frequency_cm-1": 816}, "ground_state": {"method": "r²SCAN", "program": "dft", "energy_above_hull_meV_per_atom": 56, "magnetic_order": "none"}, "notes_on_the_results": {"notes": ["The k-mesh may be coarse for the vibrations. It wasn't refined further, since a small error in their forces would change the static permittivity by under 4%.", "Of the 14.1 that the ions add to the mean permittivity, 4.28 comes from the vibration at 318 cm⁻¹ (kinetic energy 79% O and 14% Ti), 3.01 from that at 173 cm⁻¹ (44% O and 44% Zn) and 1.56 from that at 321 cm⁻¹ (50% Ti and 41% O). The lowest vibration that adds 0.1 or more is at 118 cm⁻¹ (51% Zn and 34% Sr), and adds 0.33. The polar vibrations' mean frequency, weighted by what each adds and taken over inverse squares, is 235 cm⁻¹.", "The lowest optical vibration's kinetic energy is 59% Zn, 24% Sr and 13% O, and the highest one's 93% O."]}, "run_times": {"this_property": ["r²SCAN DFPT Γ-point phonons, permittivity and Born charges with their ground state (12 atoms, 72 k-points, further k-points of its own for the field's response): 28 s on 16 vCPUs (Intel Xeon)."]}}